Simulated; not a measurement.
{"material": "ZrNi₃ on F-terminated diamond(001)", "family": "contacts to diamond", "design": {"semiconductor": "diamond", "face": "(001)", "contact": "ZrNi3", "termination": "F"}, "name": "ZrNi₃ on F-terminated diamond(001)", "semiconductor": "diamond", "semiconductor_face": "(001)", "contact": "ZrNi3", "contact_structure": "relaxed from COD 1523228", "contact_space_group": "P6_3/mmc", "spin": "none, so any magnetic order is left out", "terminating_element": "F", "segregated_element": null, "method": "Periodic cells of alternating semiconductor and contact, each with two interfaces and its own orientation of the contact, which takes the strain. The learned potential PET-MAD chose each cell's endings and arrangement. Our DFT code then relaxed all but the semiconductor's middle in r²SCAN (PAW, 480 eV). A barrier joins r²SCAN's Fermi level to the bulk's HSE06 band edges through the electrostatic potential in that middle, with spin–orbit coupling in the valence edge. It and the interface energy are means of the cell's two interfaces. The interface energy is against the bulk semiconductor and the strained contact, whose strain energy is the learned potential's, at the chemical potentials given, which are in the middle of any range that is left free, and against the pure element for any added atoms. That with no reservoir has each cell at the potentials that favour it least, of those that the two crystals allow. A relaxation has settled once its forces are under 0.12 eV/Å and the next step promises under 0.03 eV, or once they are under 0.35 eV/Å and two steps have gained under 0.03 eV.", "check_against_measurements": {"summary": "This method failed its comparison with measurements on such contacts. Against published hole barriers of 38 contacts on bare or terminated diamond, it was 0.62 eV off (root mean square), and 0.31 eV too high on average. The difference between two contacts or terminations was 0.66 eV off, which ties with the 0.67 eV of predicting none. Compounds and interface energies are unchecked. That comparison came before terminated faces were made to keep their order, and a rerun of most of those cases was no better. The calculated gap is 5.30 eV, against a measured 5.47 (as quoted by Baumann and Nemanich, Journal of Applied Physics 83, 2072, 1998). So these values are this method's, and aren't known to be a real contact's.", "properties": {}}, "notes": ["with one cell, the barrier is that of the arrangement found, and another search could give a different one", "the interface energy includes the added atoms' binding, against their own gas or crystal, so it can be negative", "every interface is clean and at 0 K; the search lets the outer 3 to 4 Å of each crystal mix, which for a reactive metal can take up most or all of the contact, as that may be only 11 Å thick", "the search is short and can miss the lowest arrangement, and the barriers have no image lowering or band bending", "the k-mesh is shifted to leave out the zone's centre, so states at a band's very edge aren't sampled; a negative barrier means that the Fermi level lies in the band, and its size is rough", "VASP supplied the band edges' small steps from the k-mesh to the true extrema, and the spin–orbit shift", "each face has one terminating atom for each of its outer atoms, and the search favoured arrangements that keep that layer on it under the contact"], "electron_barrier_eV": 1.12, "hole_barrier_eV": 4.17, "hse06_band_gap_eV": 5.3, "interface_energy_J_per_m2": -1.91, "interface_energy_with_no_reservoir_J_per_m2": -1.82, "values_are": "means over the cells", "cells_without_a_result": 0, "barrier_standard_error_eV": 0.23, "barrier_standard_error_is": "from the 0.23 eV by which such a contact's cells usually scatter", "chemical_potentials_against_the_elements_eV": {"C": 0.0, "Zr": -0.89, "Ni": -0.3}, "cells": [{"contact_face": "(20-21)", "contact_strains_percent": [4.0, -4.4], "area_angstrom2": 50.7, "formula": "C144F16Ni40Zr14", "electron_barrier_eV": 1.12, "hole_barrier_eV": 4.17, "interface_energy_J_per_m2": -1.91, "rough_electron_barriers_at_the_semiconductors_upper_and_lower_faces_from_the_field_in_its_middle_eV": [1.05, 1.19], "k_mesh": [6, 4, 1], "largest_force_eV_per_angstrom": 0.219, "relaxation_settled": true, "thickest_mixed_layer_angstrom": 0.0, "contact_atoms": 54, "contact_atoms_over_3.6_angstrom_from_the_semiconductors": 54, "structure_from_the_learned_potential": {"lattice_angstrom": [[-5.035, 0.0, 0.0], [-2.518, -10.071, 0.0], [1.261, -1.997, 34.715]], "species": ["Ni", "Zr", "Ni", "Ni", "Zr", "Ni", "Ni", "Ni", "Ni", "Ni", "Ni", "Ni", "Ni", "Ni", "Zr", "Zr", "F", "F", "F", "F", "F", "F", "F", "F", "C", "C", "C", "C", "C", "C", "C", "C", "C", "C", "C", "C", "C", "C", "C", "C", "C", "C", "C", "C", "C", "C", "C", "C", "C", "C", "C", "C", "C", "C", "C", "C", "C", "C", "C", "C", "C", "C", "C", "C", "C", "C", "C", "C", "C", "C", "C", "C", "C", "C", "C", "C", "C", "C", "C", "C", "C", "C", "C", "C", "C", "C", "C", "C", "C", "C", "C", "C", "C", "C", "C", "C", "C", "C", "C", "C", "C", "C", "C", "C", "C", "C", "C", "C", "C", "C", "C", "C", "C", "C", "C", "C", "C", "C", "C", "C", "C", "C", "C", "C", "C", "C", "C", "C", "C", "C", "C", "C", "C", "C", "C", "C", "C", "C", "C", "C", "C", "C", "C", "C", "C", "C", "C", "C", "C", "C", "C", "C", "C", "C", "C", "C", "C", "C", "C", "C", "C", "C", "C", "C", "C", "C", "C", "C", "F", "F", "F", "F", "F", "F", "F", "F", "Zr", "Ni", "Zr", "Ni", "Ni", "Ni", "Ni", "Ni", "Ni", "Zr", "Ni", "Ni", "Ni", "Zr", "Ni", "Zr", "Ni", "Ni", "Ni", "Ni", "Zr", "Ni", "Ni", "Zr", "Ni", "Ni", "Ni", "Ni", "Zr", "Ni", "Ni", "Zr", "Ni", "Ni", "Ni", "Ni", "Zr", "Ni"], "cartesian_positions_angstrom": [[-6.297, -8.848, -14.088], [-3.778, -8.662, -14.064], [-2.553, -3.68, -14.006], [-5.006, -3.68, -14.005], [-6.297, -6.057, -13.75], [-4.987, -1.054, -13.661], [-2.571, -1.054, -13.661], [-3.779, -5.975, -13.676], [-3.778, -2.703, -12.228], [-5.003, -7.611, -12.046], [-2.555, -7.604, -12.046], [-3.776, -9.838, -11.897], [-2.571, -4.928, -11.862], [-4.986, -4.931, -11.86], [-1.259, -2.588, -11.859], [-6.294, -9.953, -11.614], [-1.255, -2.519, -9.241], [-3.768, -0.019, -9.227], [-3.778, -2.496, -9.204], [-1.251, -5.06, -9.204], [-6.291, -7.558, -9.217], [-3.776, -7.542, -9.206], [-3.77, -5.056, -9.206], [-1.248, -0.031, -9.203], [-3.774, -2.974, -7.918], [-1.257, -2.981, -7.92], [-1.256, -4.592, -7.919], [-3.774, -8.001, -7.924], [-3.773, -4.587, -7.925], [-6.292, -7.997, -7.924], [-3.773, -9.614, -7.916], [-6.292, -9.606, -7.903], [-5.034, -2.595, -7.136], [-2.515, -2.598, -7.133], [-2.518, -4.962, -7.129], [-2.515, -9.993, -7.132], [-5.032, -7.63, -7.132], [-2.516, -7.632, -7.13], [-5.03, -4.96, -7.13], [-5.032, -9.993, -7.133], [-2.519, -1.259, -6.316], [-5.035, -1.259, -6.317], [-5.032, -6.297, -6.312], [-2.517, -6.298, -6.31], [-2.517, -3.78, -6.148], [-5.036, -3.777, -6.149], [-2.513, -8.809, -6.143], [-5.033, -8.809, -6.144], [-1.259, -1.259, -5.389], [-3.776, -1.26, -5.387], [-3.775, -6.293, -5.383], [-6.291, -6.294, -5.385], [-3.777, -3.774, -5.294], [-3.774, -8.813, -5.289], [-1.258, -3.776, -5.293], [-6.291, -8.813, -5.289], [-3.777, -5.042, -4.449], [-1.259, -2.508, -4.45], [-6.293, -5.044, -4.449], [-1.258, -0.012, -4.448], [-3.778, -7.543, -4.448], [-3.777, -2.508, -4.448], [-6.294, -7.544, -4.447], [-3.778, -0.01, -4.448], [-5.036, -10.071, -3.561], [-5.036, -7.553, -3.561], [-5.036, -5.036, -3.561], [-2.518, -10.071, -3.561], [-2.518, -7.553, -3.561], [-2.518, -5.036, -3.561], [-2.518, -2.518, -3.561], [-5.036, -2.518, -3.561], [-5.036, -8.812, -2.67], [-5.036, -6.294, -2.67], [-5.036, -3.777, -2.67], [-2.518, -8.812, -2.67], [-2.518, -6.294, -2.67], [-2.518, -3.777, -2.67], [-2.518, -1.259, -2.67], [-5.036, -1.259, -2.67], [-1.259, -1.259, -1.78], [-3.777, -8.812, -1.78], [-3.777, -6.294, -1.78], [-3.777, -1.259, -1.78], [-6.294, -8.812, -1.78], [-6.294, -6.294, -1.78], [-1.259, -3.777, -1.78], [-3.777, -3.777, -1.78], [-3.777, -10.071, -0.89], [-3.777, -7.553, -0.89], [-3.777, -5.036, -0.89], [-3.777, 0.0, -0.89], [-6.294, -7.553, -0.89], [-6.294, -5.036, -0.89], [-1.259, -2.518, -0.89], [-3.777, -2.518, -0.89], [-5.036, -2.518, 0.0], [-2.518, -10.071, 0.0], [-2.518, -7.553, 0.0], [-2.518, -2.518, 0.0], [-5.036, -10.071, 0.0], [-5.036, -7.553, 0.0], [-5.036, -5.036, 0.0], [-2.518, -5.036, 0.0], [-5.036, -1.259, 0.89], [-2.518, -8.812, 0.89], [-2.518, -6.294, 0.89], [-2.518, -1.259, 0.89], [-5.036, -8.812, 0.89], [-5.036, -6.294, 0.89], [-5.036, -3.777, 0.89], [-2.518, -3.777, 0.89], [-3.777, -3.777, 1.78], [-3.777, -1.259, 1.78], [-6.294, -8.812, 1.78], [-1.259, -3.777, 1.78], [-1.259, -1.259, 1.78], [-3.777, -8.812, 1.78], [-3.777, -6.294, 1.78], [-6.294, -6.294, 1.78], [-3.777, -2.518, 2.67], [-6.294, -10.071, 2.67], [-6.294, -7.553, 2.67], [-1.259, -2.518, 2.67], [-3.777, -10.071, 2.67], [-3.777, -7.553, 2.67], [-3.777, -5.036, 2.67], [-1.259, -5.036, 2.67], [-2.518, -5.036, 3.561], [-2.518, -2.518, 3.561], [-5.036, -10.071, 3.561], [-5.036, -5.036, 3.561], [-5.036, -2.518, 3.561], [-2.518, -10.071, 3.561], [-2.518, -7.553, 3.561], [-5.036, -7.553, 3.561], [-5.035, -1.258, 4.402], [-2.521, -1.259, 4.405], [-5.033, -6.294, 4.408], [-2.517, -6.294, 4.41], [-2.52, -8.81, 4.495], [-5.035, -3.78, 4.498], [-2.516, -3.778, 4.497], [-5.037, -8.813, 4.501], [-3.779, -1.264, 5.256], [-1.259, -1.258, 5.253], [-6.291, -6.294, 5.268], [-3.777, -6.29, 5.268], [-6.298, -8.806, 5.428], [-3.774, -3.783, 5.424], [-1.258, -3.784, 5.423], [-3.775, -8.806, 5.426], [-3.775, -0.074, 6.236], [-3.776, -2.443, 6.239], [-6.292, -5.118, 6.247], [-3.778, -5.116, 6.25], [-1.26, -2.444, 6.234], [-1.261, -0.073, 6.234], [-6.293, -7.477, 6.257], [-3.775, -7.474, 6.257], [-5.035, -0.463, 7.01], [-2.513, -0.457, 7.016], [-5.038, -2.063, 7.015], [-2.516, -2.07, 7.022], [-2.517, -5.486, 7.046], [-2.516, -7.101, 7.045], [-5.038, -7.098, 7.048], [-5.034, -5.481, 7.05], [-5.046, -10.035, 8.311], [-2.515, -2.528, 8.304], [-2.52, -5.019, 8.325], [-5.029, -5.009, 8.331], [-2.508, -7.59, 8.328], [-5.036, 0.0, 8.335], [-5.042, -2.49, 8.342], [-5.031, -7.552, 8.37], [-5.035, -1.215, 10.515], [-2.517, -1.29, 10.865], [-5.035, -8.695, 10.862], [-1.299, -3.494, 11.041], [-3.735, -3.494, 11.042], [-2.518, -8.685, 11.246], [-2.517, -5.302, 12.47], [-1.215, -0.135, 12.655], [-3.823, -0.134, 12.655], [-5.034, -5.177, 12.581], [-6.317, -7.516, 12.855], [-3.757, -7.517, 12.854], [-5.036, -2.393, 13.033], [-2.518, -2.56, 13.028], [-2.519, -9.128, 14.519], [-5.036, -9.06, 14.636], [-3.861, -4.049, 14.698], [-1.176, -4.049, 14.697], [-1.196, -1.352, 14.927], [-3.841, -1.352, 14.928], [-2.518, -6.372, 14.904], [-5.036, -6.319, 15.032], [-5.036, -2.964, 16.556], [-2.517, -2.918, 16.688], [-3.833, -7.932, 16.659], [-6.239, -7.932, 16.659], [-6.232, -5.272, 16.914], [-3.84, -5.272, 16.915], [-5.036, -0.232, 16.962], [-2.518, -0.187, 17.062], [-5.036, -6.875, 18.519], [-2.517, -6.805, 18.647], [-1.325, -1.793, 18.736], [-3.711, -1.794, 18.736], [-6.227, -9.172, 18.902], [-3.844, -9.173, 18.903], [-5.035, -4.139, 18.991], [-2.518, -4.072, 19.15]]}, "structure_relaxed_in_r2scan": {"lattice_angstrom": [[-5.035, 0.0, 0.0], [-2.518, -10.071, 0.0], [1.269, -1.887, 36.409]], "species": ["Ni", "Zr", "Ni", "Ni", "Zr", "Ni", "Ni", "Ni", "Ni", "Ni", "Ni", "Ni", "Ni", "Ni", "Zr", "Zr", "F", "F", "F", "F", "F", "F", "F", "F", "C", "C", "C", "C", "C", "C", "C", "C", "C", "C", "C", "C", "C", "C", "C", "C", "C", "C", "C", "C", "C", "C", "C", "C", "C", "C", "C", "C", "C", "C", "C", "C", "C", "C", "C", "C", "C", "C", "C", "C", "C", "C", "C", "C", "C", "C", "C", "C", "C", "C", "C", "C", "C", "C", "C", "C", "C", "C", "C", "C", "C", "C", "C", "C", "C", "C", "C", "C", "C", "C", "C", "C", "C", "C", "C", "C", "C", "C", "C", "C", "C", "C", "C", "C", "C", "C", "C", "C", "C", "C", "C", "C", "C", "C", "C", "C", "C", "C", "C", "C", "C", "C", "C", "C", "C", "C", "C", "C", "C", "C", "C", "C", "C", "C", "C", "C", "C", "C", "C", "C", "C", "C", "C", "C", "C", "C", "C", "C", "C", "C", "C", "C", "C", "C", "C", "C", "C", "C", "C", "C", "C", "C", "C", "C", "F", "F", "F", "F", "F", "F", "F", "F", "Zr", "Ni", "Zr", "Ni", "Ni", "Ni", "Ni", "Ni", "Ni", "Zr", "Ni", "Ni", "Ni", "Zr", "Ni", "Zr", "Ni", "Ni", "Ni", "Ni", "Zr", "Ni", "Ni", "Zr", "Ni", "Ni", "Ni", "Ni", "Zr", "Ni", "Ni", "Zr", "Ni", "Ni", "Ni", "Ni", "Zr", "Ni"], "cartesian_positions_angstrom": [[-6.298, -8.833, -15.043], [-3.779, -8.654, -14.902], [-2.557, -3.674, -14.892], [-5.006, -3.673, -14.891], [-6.297, -6.072, -14.625], [-4.998, -1.008, -14.621], [-2.561, -1.008, -14.62], [-3.78, -5.971, -14.521], [-3.78, -2.599, -13.131], [-4.988, -7.544, -12.879], [-2.566, -7.548, -12.879], [-3.78, -9.776, -12.651], [-2.583, -4.83, -12.736], [-4.989, -4.824, -12.738], [-1.261, -2.469, -12.822], [-6.299, -9.933, -12.653], [-1.259, -2.507, -9.214], [-3.776, -0.012, -9.213], [-3.776, -2.51, -9.212], [-1.261, -5.032, -9.21], [-6.297, -7.561, -9.207], [-3.78, -7.55, -9.21], [-3.779, -5.034, -9.207], [-1.26, -0.005, -9.207], [-3.779, -2.965, -7.944], [-1.26, -2.962, -7.942], [-1.261, -4.585, -7.94], [-3.78, -8.001, -7.944], [-3.78, -4.588, -7.939], [-6.296, -8.007, -7.938], [-3.778, -9.624, -7.938], [-6.294, -9.629, -7.94], [-5.036, -2.595, -7.134], [-2.52, -2.596, -7.135], [-2.52, -4.958, -7.133], [-2.518, -9.994, -7.132], [-5.037, -7.632, -7.134], [-2.522, -7.633, -7.134], [-5.038, -4.959, -7.132], [-5.036, -9.995, -7.131], [-2.521, -1.262, -6.316], [-5.038, -1.26, -6.316], [-5.036, -6.296, -6.318], [-2.518, -6.296, -6.32], [-2.518, -3.776, -6.149], [-5.037, -3.776, -6.149], [-2.518, -8.812, -6.148], [-5.037, -8.812, -6.149], [-1.261, -1.258, -5.39], [-3.779, -1.259, -5.39], [-3.776, -6.294, -5.392], [-6.296, -6.295, -5.392], [-3.777, -3.778, -5.297], [-3.778, -8.811, -5.296], [-1.26, -3.777, -5.296], [-6.295, -8.811, -5.294], [-3.777, -5.044, -4.451], [-1.259, -2.509, -4.452], [-6.294, -5.045, -4.451], [-1.259, -0.007, -4.451], [-3.777, -7.545, -4.451], [-3.776, -2.511, -4.452], [-6.294, -7.543, -4.45], [-3.777, -0.008, -4.451], [-5.036, -10.071, -3.561], [-5.036, -7.553, -3.561], [-5.036, -5.036, -3.561], [-2.518, -10.071, -3.561], [-2.518, -7.553, -3.561], [-2.518, -5.036, -3.561], [-2.518, -2.518, -3.561], [-5.036, -2.518, -3.561], [-5.036, -8.812, -2.67], [-5.036, -6.294, -2.67], [-5.036, -3.777, -2.67], [-2.518, -8.812, -2.67], [-2.518, -6.294, -2.67], [-2.518, -3.777, -2.67], [-2.518, -1.259, -2.67], [-5.036, -1.259, -2.67], [-1.259, -1.259, -1.78], [-3.777, -8.812, -1.78], [-3.777, -6.294, -1.78], [-3.777, -1.259, -1.78], [-6.294, -8.812, -1.78], [-6.294, -6.294, -1.78], [-1.259, -3.777, -1.78], [-3.777, -3.777, -1.78], [-3.777, -10.071, -0.89], [-3.777, -7.553, -0.89], [-3.777, -5.036, -0.89], [-3.777, 0.0, -0.89], [-6.294, -7.553, -0.89], [-6.294, -5.036, -0.89], [-1.259, -2.518, -0.89], [-3.777, -2.518, -0.89], [-5.036, -2.518, 0.0], [-2.518, -10.071, 0.0], [-2.518, -7.553, 0.0], [-2.518, -2.518, 0.0], [-5.036, -10.071, 0.0], [-5.036, -7.553, 0.0], [-5.036, -5.036, 0.0], [-2.518, -5.036, 0.0], [-5.036, -1.259, 0.89], [-2.518, -8.812, 0.89], [-2.518, -6.294, 0.89], [-2.518, -1.259, 0.89], [-5.036, -8.812, 0.89], [-5.036, -6.294, 0.89], [-5.036, -3.777, 0.89], [-2.518, -3.777, 0.89], [-3.777, -3.777, 1.78], [-3.777, -1.259, 1.78], [-6.294, -8.812, 1.78], [-1.259, -3.777, 1.78], [-1.259, -1.259, 1.78], [-3.777, -8.812, 1.78], [-3.777, -6.294, 1.78], [-6.294, -6.294, 1.78], [-3.777, -2.518, 2.67], [-6.294, -10.071, 2.67], [-6.294, -7.553, 2.67], [-1.259, -2.518, 2.67], [-3.777, -10.071, 2.67], [-3.777, -7.553, 2.67], [-3.777, -5.036, 2.67], [-1.259, -5.036, 2.67], [-2.518, -5.036, 3.561], [-2.518, -2.518, 3.561], [-5.036, -10.071, 3.561], [-5.036, -5.036, 3.561], [-5.036, -2.518, 3.561], [-2.518, -10.071, 3.561], [-2.518, -7.553, 3.561], [-5.036, -7.553, 3.561], [-5.035, -1.259, 4.403], [-2.517, -1.259, 4.403], [-5.036, -6.295, 4.404], [-2.517, -6.294, 4.403], [-2.517, -8.811, 4.498], [-5.037, -3.778, 4.496], [-2.516, -3.778, 4.497], [-5.031, -8.811, 4.498], [-3.777, -1.258, 5.255], [-1.258, -1.26, 5.255], [-6.294, -6.296, 5.255], [-3.776, -6.292, 5.253], [-6.292, -8.814, 5.423], [-3.777, -3.779, 5.421], [-1.258, -3.777, 5.424], [-3.774, -8.813, 5.427], [-3.774, -0.078, 6.241], [-3.776, -2.443, 6.234], [-6.294, -5.115, 6.237], [-3.777, -5.114, 6.238], [-1.259, -2.441, 6.238], [-1.261, -0.08, 6.24], [-6.293, -7.477, 6.24], [-3.774, -7.472, 6.237], [-5.035, -0.446, 7.043], [-2.518, -0.449, 7.046], [-5.033, -2.066, 7.039], [-2.52, -2.071, 7.039], [-2.517, -5.485, 7.041], [-2.516, -7.106, 7.043], [-5.034, -7.104, 7.042], [-5.036, -5.482, 7.043], [-5.036, -10.057, 8.312], [-2.522, -2.526, 8.303], [-2.517, -5.034, 8.304], [-5.036, -5.026, 8.308], [-2.512, -7.564, 8.309], [-5.039, 0.01, 8.316], [-5.033, -2.517, 8.313], [-5.041, -7.557, 8.31], [-5.032, -1.266, 11.478], [-2.515, -1.397, 11.542], [-5.032, -8.839, 11.769], [-1.307, -3.563, 11.72], [-3.724, -3.563, 11.721], [-2.516, -8.767, 12.061], [-2.516, -5.467, 12.895], [-1.223, -0.198, 13.515], [-3.805, -0.2, 13.517], [-5.034, -5.137, 13.41], [-6.314, -7.527, 13.64], [-3.752, -7.526, 13.644], [-5.032, -2.417, 13.887], [-2.515, -2.664, 13.762], [-2.515, -9.089, 15.314], [-5.032, -9.024, 15.467], [-3.864, -3.978, 15.56], [-1.162, -3.977, 15.56], [-1.206, -1.336, 15.733], [-3.822, -1.338, 15.734], [-2.512, -6.309, 15.608], [-5.029, -6.276, 15.82], [-5.03, -2.88, 17.404], [-2.512, -2.836, 17.515], [-3.82, -7.843, 17.462], [-6.242, -7.842, 17.462], [-6.236, -5.229, 17.704], [-3.825, -5.23, 17.704], [-5.032, -0.151, 17.752], [-2.513, -0.095, 17.889], [-5.032, -6.798, 19.332], [-2.514, -6.716, 19.477], [-1.306, -1.689, 19.524], [-3.719, -1.69, 19.524], [-6.23, -9.08, 19.718], [-3.831, -9.079, 19.72], [-5.03, -4.074, 19.768], [-2.512, -3.983, 19.954]]}}], "notes_on_the_results": {"notes": ["the search could add or remove atoms at the chemical potentials given, as if from a reservoir, and the interface energy includes what that gained; had the two crystals been their only source, with pure elements left over, the same cells would give −1.82 J/m², or less if those elements reacted in turn"]}, "run_times": ["structure search with the learned potential PET-MAD (214 atoms): 1,874 s on 16 vCPUs (AMD EPYC).", "r²SCAN relaxation in our DFT code (214 atoms): 1,828 s on 16 vCPUs (AMD EPYC).", "r²SCAN single point in our DFT code (214 atoms): 2,355 s on 16 vCPUs (Intel Xeon)."]}